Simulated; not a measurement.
{"formula": "Hf3Au4", "space_group": "I4/mmm", "property": "Bader charges", "method": {"name": "r²SCAN, with Bader's analysis of an all-electron density by linearised augmented plane waves (LAPW), on the structure that was relaxed by PAW", "program": "The DFT code, after a first analysis in the DFT code", "known_error": "LAPW is used since a first analysis by PAW showed a very flat density between the atoms. There a small change of the density can create, remove or multiply the electrons outside the atoms, and the DFT code warns that even a small error or strain can change an atom's charge by over 1 e. We give no figure for LAPW's own error, and these values are for one functional, one volume and one k-mesh, and for its default basis. A larger basis can still change or remove a faint maximum."}, "notes": ["Sites are numbered by element in the order of the structure's list, and are given only where an element's atoms differ by 0.05 e or more.", "A Bader charge is not an oxidation state: in a salt it's usually smaller, and in an alloy it also counts how the atoms share the space.", "Our own script averages the atoms' charges, and gives any maximum of the density on a bond between two like atoms of a non-metal or metalloid to those atoms.", "Electrons between the atoms, as in an electride, count as an atom's unless the density has a maximum there.", "The values leave out spin–orbit coupling."], "structure": {"cell": {"a": 3.512, "c": 21.419}, "sites": [["Hf", "2a", 0, 0, 0], ["Hf", "4e", 0, 0, 0.2934], ["Au", "4e", 0, 0, 0.1394], ["Au", "4e", 0, 0, 0.4322]], "relaxed_in": "r²SCAN", "starting_structure": "a calculated one from the Open Quantum Materials Database"}, "values": {"mean_charges_e": {"Hf": 1.37, "Au": -1.0}, "charges_of_unlike_sites_e": {"Hf1": 1.89, "Hf2": 1.1, "Au1": -1.05, "Au2": -0.95}, "mean_basin_volumes_Å3": {"Hf": 15.3, "Au": 21.4}, "electrons_outside_the_atoms_per_formula_unit": 0.09}, "ground_state": {"method": "r²SCAN", "program": "dft", "energy_above_hull_meV_per_atom": 0, "magnetic_order": "none"}, "notes_on_the_results": {"notes": ["The density has maxima away from the nuclei, whose 0.09 electrons per formula unit belong to no atom.", "Those maxima are faint: on the way to a nearby nucleus the density falls by at most 0.2%. The charges of a formula unit's atoms add up to the electrons outside the atoms, and so depend on them too.", "No other run in this record confirms LAPW's figures."]}, "run_times": {"this_property": ["r²SCAN single point with Bader charges (7 atoms, 675 k-points): 35 s on 4 vCPUs (AMD EPYC).", "r²SCAN all-electron LAPW single point with Bader charges (7 atoms, 675 k-points): 2.0 min on 4 vCPUs (Intel Xeon).", "Together these used 10 vCPU-minutes."]}}